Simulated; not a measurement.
{"what": "The passage of one Ir atom through monolayer 1T-ZrS₂ with no defect.", "series": ["Metals through monolayer 1T-ZrS₂ with no defect (the metal changes)", "Ir through openings in monolayer 1T-ZrS₂ (the opening changes)", "Ir through sheets with no defect (the sheet changes)"], "method": "Plane-wave PAW DFT in our DFT code, with a smooth cutoff about 570 eV, Gaussian smearing of 0.01 eV, a dipole correction and a search for lower electronic states at each minimum and top. Structures, and every value that names no other method, are from r²SCAN+rVV10 on Γ alone, at its own lattice constant. The values of HSE06+rVV10, rev-vdW-DF2, RPBE are single points at those structures, and not their own minima or saddles. HSE06's rVV10 has our DFT code's own fitted damping. RPBE has no dispersion. Each value under energies includes the change that r²SCAN+rVV10 gave on a Γ-centred 3×3 k-mesh. The periodic cell is neutral, with one guest, and the sheet free-standing, with no substrate, metal film or field. Energies are static, with no zero-point or thermal terms, and with collinear spin and no spin–orbit coupling.", "search": "The learned potential PET-MAD-S 1.6 proposed the structures: it dropped the atom on up to ten spots of each face (or of one, where they're alike) and put it at 16 random places in the sheet, all within 2.4 Å of the cell's middle, and relaxed 13 ways through, of which 3 had their minima relaxed in DFT. The minima and tops given here were then relaxed in r²SCAN+rVV10, with every atom free and the cell fixed, the tops by a climbing elastic band. The atom was also dropped on any of the usual sites that those lacked in r²SCAN+rVV10 itself. The path is the lowest over all those hops, which may be joined through copies by symmetry. Hops that looked far lower than the highest weren't climbed. No path was tried on which the atom stays behind in place of one of the sheet's, so a lower route may exist.", "lab_check": "The barriers are unchecked, as we found no measured one for a metal's passage through a known opening. Against related measurements, mostly on supported sheets or bulk crystals, r²SCAN+rVV10 missed two of our marks. Taking a top under the free atom's energy plus 0.3 eV as passable, it gave 4 of 5 reported outcomes (3 of them inferred with DFT's help), but not the only one that was blocked, Au at bilayer silica. For K on graphene it gave a binding 46% (0.46 eV) stronger, and a height just over 7% lower, than those on graphite, against marks of 25% and 7%. It met our marks on 6 bond lengths in graphene's holes (1.2% off on average; 4 are EXAFS fits of N-doped carbon powders) and on adatoms' sites and magnetism (5 of 6 right, but not Co's site).", "known_errors": "The search can miss a lower path or minimum. A second one, with other random starts and twice the effort, moved 5 of 58 random cases' barriers by over 0.1 eV: one down by 0.4 eV (53%), and four up by 8 to 14%. Another learned potential led DFT to a barrier over 0.1 eV lower in 2 of 27 (by 4 to 5%), and to such a deeper minimum in 1 of 28 (by 7% of its binding). Cells about twice as large moved 10 barriers by 0.05 eV on average (1.5% of their mean, but 45% of the smallest), and their binding energies by up to 7%, though the cases that depend most on the k-mesh weren't among them. In 4 cases VASP, on the same structures, differed by up to 0.02 eV in the barrier (at most 8%) and up to 0.13 eV in the binding energy (29% of that one).", "definitions": "A minimum counts if the guest has pulled none of the sheet's atoms from its place, or else only where no other was found. A landing is the lowest such one that an atom dropped from that side relaxed into, which can lie within the sheet, or at which the proposed paths stopped at over 1.9 Å from the middle on that side, if the way from there has the same top. A barrier is the path's top over that landing, so it leaves out the energy to get away again afterwards. The binding energy is the free atom's and the empty sheet's, less that of the deepest minimum that counts, which needn't lie on the path. A height is over the sheet's middle plane, as that lies about the atom. The solid metal is fcc Ir.", "doubts": ["Some of these results are doubtful; see the notes after them."], "empty_sheet": {"cell": "Zr16S32", "unstrained_lattice_constant_A": 3.678, "faces_are_alike": true, "widest_straight_channel_radius_to_the_nuclei_A": 1.21, "cell_moment_muB": {"r²SCAN+rVV10": 0.0, "HSE06+rVV10": 0.0, "rev-vdW-DF2": 0.0, "RPBE": 0.0}, "highest_filled_and_lowest_empty_level_from_the_upper_vacuum_eV": {"r²SCAN+rVV10": [-6.78, -5.27], "HSE06+rVV10": [-7.12, -5.12]}}, "free_atom_moment_muB": {"r²SCAN+rVV10": 3.0, "HSE06+rVV10": 3.0, "rev-vdW-DF2": 3.0, "RPBE": 3.0}, "energies": {"barrier_from_above_eV": {"r²SCAN+rVV10": 2.03, "HSE06+rVV10": 2.08, "rev-vdW-DF2": 1.81, "RPBE": 1.77}, "binding_energy_eV": {"r²SCAN+rVV10": 5.26, "HSE06+rVV10": 5.13, "rev-vdW-DF2": 5.63, "RPBE": 4.57}, "top_over_the_free_atom_eV": {"r²SCAN+rVV10": -3.23, "HSE06+rVV10": -3.05, "rev-vdW-DF2": -3.81, "RPBE": -2.8}, "deepest_minimum_over_the_solid_metal_eV": {"r²SCAN+rVV10": 2.33}, "top_over_the_solid_metal_eV": {"r²SCAN+rVV10": 4.36}}, "agreement": {"barrier_from_above": "The 4 functionals span 0.31 eV (15% of r²SCAN+rVV10's value), and agree on the sign.", "binding_energy": "The 4 functionals span 1.06 eV (20% of r²SCAN+rVV10's value), and agree on the sign.", "top_over_the_free_atom": "The 4 functionals span 1.01 eV (31% of r²SCAN+rVV10's value), and agree on the sign."}, "rates": {"about": "log₁₀ of the passages a second of an atom at the upper landing, by Arrhenius's law with an assumed, and not calculated, attempt frequency of 10¹³ per second. It leaves out getting away on the far side, and the atom's leaving by easier ways.", "at_100_C": {"r²SCAN+rVV10": -14.4, "HSE06+rVV10": -15.1, "rev-vdW-DF2": -11.4, "RPBE": -10.9, "spread_in_decades": 4.2}, "at_400_C": {"r²SCAN+rVV10": -2.2, "HSE06+rVV10": -2.6, "rev-vdW-DF2": -0.6, "RPBE": -0.3, "spread_in_decades": 2.3}}, "landing_from_above": {"height_A": 1.94, "nearest_neighbours_A": {"S": [2.27, 2.29, 2.29], "Zr": [2.82, 2.83, 2.88]}, "guest_hirshfeld_moment_muB": 0.54, "guest_bader_charge_e": -0.08, "largest_move_of_a_sheet_atom_A": 0.22, "cell_moment_muB": {"r²SCAN+rVV10": 1.0, "HSE06+rVV10": 1.0, "rev-vdW-DF2": 1.0, "RPBE": 1.0}, "highest_filled_and_lowest_empty_level_from_the_upper_vacuum_eV": {"r²SCAN+rVV10": [-5.88, -5.56], "HSE06+rVV10": [-6.26, -5.28]}}, "top_of_the_path": {"height_A": 0.17, "nearest_neighbours_A": {"S": [2.37, 2.38, 2.43], "Zr": [2.53, 2.54, 2.89, 3.25]}, "guest_hirshfeld_moment_muB": 0.24, "guest_bader_charge_e": -0.21, "sheet_bonds_opened": ["S–Zr from 2.57 to 4.17 Å", "S–Zr from 2.57 to 4.15 Å"], "largest_move_of_a_sheet_atom_A": 1.2, "cell_moment_muB": {"r²SCAN+rVV10": 1.0, "HSE06+rVV10": 1.0, "rev-vdW-DF2": 1.0, "RPBE": 1.0}, "highest_filled_and_lowest_empty_level_from_the_upper_vacuum_eV": {"r²SCAN+rVV10": [-5.43, -5.15], "HSE06+rVV10": [-5.58, -5.01]}, "energy_of_bending_the_sheet_alone_eV": 3.22}, "path": {"about": "From above to below, in r²SCAN+rVV10, without the finer mesh. Energies count from the landing from above, and the images' include the smearing's entropy.", "steps": [{"minimum_eV": 0.0, "height_A": 1.94, "nearest_neighbours_A": {"S": [2.27, 2.29, 2.29], "Zr": [2.82, 2.83, 2.88]}}, {"hop": "climbed", "top_eV": 0.64, "images_height_A": [1.94, 1.18, 1.26, 1.74, 1.6, 1.06], "images_eV": [0.0, 0.64, 0.46, 0.37, 0.34, 0.24], "images_cell_moment_muB": [1.0, 1.0, 1.0, 1.0, 1.0, 1.0]}, {"minimum_eV": 0.24, "height_A": 1.06, "nearest_neighbours_A": {"S": [2.31, 2.32, 2.56], "Zr": [2.49, 2.84, 2.88]}}, {"hop": "climbed", "top_eV": 1.72, "images_height_A": [1.06, 1.03, 0.72, 0.17, 0.01], "images_eV": [0.24, 0.43, 1.2, 1.72, 1.5], "images_cell_moment_muB": [1.0, 1.0, 1.0, 1.0, 1.0]}, {"minimum_eV": 1.5, "height_A": 0.01, "nearest_neighbours_A": {"S": [2.38, 2.38, 2.43, 2.43], "Zr": [2.55, 2.56, 3.06, 3.08]}}, {"hop": "a copy of another by symmetry", "top_eV": 1.72, "images_height_A": [-0.01, -0.17, -0.72, -1.03, -1.06], "images_eV": [1.5, 1.72, 1.2, 0.43, 0.24], "images_cell_moment_muB": [1.0, 1.0, 1.0, 1.0, 1.0]}, {"minimum_eV": 0.24, "height_A": -1.06, "nearest_neighbours_A": {"S": [2.31, 2.32, 2.56], "Zr": [2.49, 2.84, 2.88]}}, {"hop": "a copy of another by symmetry", "top_eV": 0.64, "images_height_A": [-1.06, -1.6, -1.74, -1.26, -1.18, -1.94], "images_eV": [0.24, 0.34, 0.37, 0.46, 0.64, 0.0], "images_cell_moment_muB": [1.0, 1.0, 1.0, 1.0, 1.0, 1.0]}, {"minimum_eV": 0.0, "height_A": -1.94, "nearest_neighbours_A": {"S": [2.27, 2.29, 2.29], "Zr": [2.82, 2.83, 2.88]}}], "higher_paths_tops_eV": [1.94, 2.14]}, "structures": {"about": "Cartesian positions in Å, from r²SCAN+rVV10, of the guest and of 24 of the sheet's atoms about its way.", "cell": [[14.714, 0.0, 0.0], [-7.357, 12.742, 0.0], [0.0, 0.0, 17.0]], "empty": ["Zr -0.92 1.59 0.00", "S 0.92 0.53 1.44", "S -0.92 -0.53 -1.44", "S -0.92 3.72 1.44", "S -2.76 2.65 -1.44", "Zr 0.92 -1.59 0.00", "S 2.76 -2.65 1.44", "S 0.92 -3.72 -1.44", "Zr 2.76 1.59 0.00", "S 4.60 0.53 1.44", "S 2.76 -0.53 -1.44", "Zr 0.92 4.78 0.00", "S 2.76 3.72 1.44", "S 0.92 2.65 -1.44", "Zr 4.60 -1.59 0.00", "S 4.60 2.65 -1.44", "S -4.60 -2.65 1.44", "Zr -4.60 1.59 0.00", "S -2.76 0.53 1.44", "S -4.60 -0.53 -1.44", "Zr -0.92 -4.78 0.00", "Zr -2.76 -1.59 0.00", "S -0.92 -2.65 1.44", "S -2.76 -3.72 -1.44"], "landing_from_above": ["Ir -0.88 -0.50 1.91", "Zr -0.92 1.56 -0.02", "S 1.06 0.61 1.58", "S -0.92 -0.53 -1.54", "S -0.92 3.69 1.43", "S -2.75 2.65 -1.44", "Zr 0.89 -1.57 -0.01", "S 2.74 -2.64 1.44", "S 0.92 -3.70 -1.44", "Zr 2.76 1.60 -0.01", "S 4.62 0.53 1.44", "S 2.75 -0.53 -1.43", "Zr 0.91 4.77 0.00", "S 2.77 3.73 1.44", "S 0.92 2.64 -1.43", "Zr 4.59 -1.60 0.00", "S 4.60 2.65 -1.44", "S -4.59 -2.65 1.44", "Zr -4.59 1.59 -0.03", "S -2.87 0.56 1.53", "S -4.59 -0.54 -1.44", "Zr -0.92 -4.77 -0.04", "Zr -2.75 -1.58 0.01", "S -0.94 -2.75 1.52", "S -2.77 -3.70 -1.45"], "top_of_the_path": ["Ir -0.19 -0.05 0.14", "Zr -1.05 1.98 -1.13", "S 1.09 0.40 2.08", "S -1.16 -0.43 -2.01", "S -0.94 3.57 0.90", "S -3.15 2.93 -1.97", "Zr 1.14 -1.98 1.09", "S 3.19 -2.97 1.95", "S 0.96 -3.58 -0.94", "Zr 2.63 1.54 0.35", "S 4.61 0.54 1.62", "S 2.30 -0.64 -0.89", "Zr 0.94 4.84 -0.25", "S 2.58 3.83 1.46", "S 1.23 2.74 -1.69", "Zr 4.55 -1.62 0.20", "S 4.50 2.57 -1.24", "S -4.52 -2.56 1.28", "Zr -4.61 1.58 -0.23", "S -2.35 0.74 0.93", "S -4.64 -0.56 -1.59", "Zr -0.91 -4.83 0.24", "Zr -2.63 -1.54 -0.29", "S -1.18 -2.75 1.68", "S -2.60 -3.82 -1.44"]}, "notes_on_the_results": {"doubts": ["The finer k-mesh moved r²SCAN+rVV10's barrier from 1.72 to 2.03 eV, so it probably depends on the cell's size too."]}, "run_times": ["relaxation with r²SCAN+rVV10 in our DFT code (3 atoms): 7 s on 8 vCPUs (AMD EPYC).", "starting structures, relaxed by the learned potential PET-MAD-S 1.6 (48 atoms): 31 s on 4 vCPUs (AMD EPYC).", "r²SCAN+rVV10 relaxations in our DFT code, with searches for lower electronic states, 15 runs (48 to 49 atoms): 28 to 494 s each on 16 vCPUs (AMD EPYC, Intel Xeon).", "a search for resting places and paths, by the learned potential PET-MAD-S 1.6 (49 atoms): 871 s on 8 vCPUs (AMD EPYC).", "r²SCAN+rVV10 climbing elastic band in our DFT code, with a search for lower electronic states at its top, 4 runs (49 atoms): 798 to 1,517 s each on 16 vCPUs (AMD EPYC).", "single points in our DFT code, with searches for lower electronic states, by r²SCAN+rVV10, rev-vdW-DF2, RPBE, 4 runs (1 to 49 atoms): 139 to 530 s each on 16 vCPUs (AMD EPYC).", "HSE06+rVV10 single point in our DFT code, started from r²SCAN+rVV10's, with searches for lower electronic states, 4 runs (1 to 49 atoms): 22 to 39 s each on one H200.", "single points in our DFT code, with searches for lower electronic states, by r²SCAN+rVV10 (48 atoms): 50 s on 16 vCPUs (AMD EPYC).", "r²SCAN+rVV10 relaxation of the solid metal in our DFT code (1 atoms): 9 s on 8 vCPUs (AMD EPYC)."]}